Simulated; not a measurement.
{"formula": "Cs5K3Cl8", "space_group": "R-3m", "property": "band gap", "method": {"name": "HSE06, without phonons or spin–orbit coupling, but for the values that name the coupling", "program": "dft"}, "values": {"band_gap_eV": 6.15, "gap_type": "direct", "valence_top_at": "Γ", "conduction_bottom_at": "Γ", "least_direct_gap_eV": 6.15, "band_gap_with_spin_orbit_eV": 6.08}, "structure": {"cell": {"a": 9.399, "c": 23.323}, "sites": [["Cs", "3a", 0, 0, 0], ["Cs", "3b", 0, 0, 0.5], ["Cs", "9d", 0.5, 0, 0.5], ["K", "9e", 0.5, 0, 0], ["Cl", "6c", 0, 0, 0.259], ["Cl", "18h", 0.1597, 0.8403, 0.5902]], "relaxed_in": "r²SCAN+rVV10", "starting_structure": "a calculated one from the Alexandria database"}, "ground_state": {"method": "r²SCAN+rVV10", "program": "dft", "energy_above_hull_meV_per_atom": 43, "band_gap_eV": 5.33, "magnetic_order": "none"}, "notes_on_the_results": {"notes": ["The gap with spin–orbit coupling is HSE06's, less the 0.07 eV that the coupling takes from the gap in r²SCAN on this structure."], "on_the_method": {"known_error": "In our tests on 19 halides to which it gave over 6 eV, HSE06 was 2 eV narrower than the measured gap on average."}}, "run_times": {"this_property": ["HSE06 single point (16 atoms, 2×2×2 k-mesh): 11 s on 16 vCPUs (Intel Xeon).", "r²SCAN single point, 2 runs (16 atoms): 13 s (16 k-points) and 18 s (4×4×4 k-mesh) on 4 vCPUs (Intel Xeon).", "r²SCAN single point with band energies (16 atoms, 16 k-points, bands at 26 k-points): 10 s on 16 vCPUs (Intel Xeon).", "r²SCAN single point with band energies, 3 runs (16 atoms, 16 k-points): from 9 s (bands at 4 k-points) to 25 s (bands at 15 k-points) on 4 vCPUs (Intel Xeon), summing to 45 s.", "r²SCAN+SOC single point with band energies (16 atoms, 16 k-points, with a search for the band edges over many further k-points): 18 s on 16 vCPUs (Intel Xeon).", "Together these used 15 vCPU-minutes.", "Of these, the runs added for a study of the band edges with spin–orbit coupling (methods run: r²SCAN, r²SCAN+SOC) used 13 vCPU-minutes.", "A calculation may also rest on runs that weren't added for it."]}}